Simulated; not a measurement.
{"formula": "EuAgAs", "space_group": "P6_3/mmc", "property": "Mössbauer parameters", "of": {"nucleus": "151Eu"}, "method": {"name": "r²SCAN", "program": "dft", "known_error": "In our tests its isomer shifts missed 26 measured ones by 1.3 mm/s on average, of a range of 14."}, "notes": ["The parameters are for atoms at rest. Velocities are for the γ ray of 21.54 keV. The coupling is eQVzz, for the ground level's tabulated quadrupole moment Q of +903 mb (Stone, IAEA, INDC(NDS)-0833, 2021).", "The isomer shift is against EuF₃, from the density at the nucleus by a straight line that is fitted to the measured shifts of 26 sites. It spreads the shifts of Eu(II) about half as widely again as they are measured. For Eu(III) it has held only in oxides and a fluoride. Beside Cl and Br, r²SCAN left that ion partly divalent, and its shift 4 mm/s too low. We haven't compared this nucleus's calculated couplings with measured ones.", "Spin–orbit coupling is left out, which can move the gradients at and beside Eu. In our tests it moved some heavy elements' by next to nothing, and Bi's in Bi₂Se₃ by over half.", "The gradients are those of the magnetic state, whose order, uneven filling of the orbitals or slight distortion can give a site a gradient or an asymmetry that the structure's symmetry forbids.", "In a metal, Eu that is really trivalent or of intermediate valence can come out too nearly divalent, with a shift that is several mm/s too low.", "The remaining notes are on the crystal's structure and ground state.", "r²SCAN can make the volume of a compound of divalent Eu 5% too small.", "r²SCAN can choose the wrong magnetic order in a metal."], "caution": "The crystal's structure or ground state is in some doubt; see the notes after the results.", "structure": {"cell": {"a": 4.515, "c": 8.039}, "sites": [["Eu", "2a", 0, 0, 0], ["Ag", "2c", "1/3", "2/3", 0.25], ["As", "2d", "1/3", "2/3", 0.75]], "relaxed_in": "r²SCAN", "starting_structure": "a measured one from the Crystallography Open Database"}, "values": {"sites": {"Eu": {"isomer_shift_mm_per_s": -11.3, "quadrupole_coupling_mm_per_s": 0.58, "Vzz_1e21_V_per_m2": 0.46, "asymmetry": 0, "Vzz_axis": "along c"}}}, "ground_state": {"method": "r²SCAN", "program": "dft", "energy_above_hull_meV_per_atom": 0, "magnetic_order": "ferromagnetic"}, "notes_on_the_results": {"notes": ["No hyperfine field is given, since in our tests at Eu and Gd its contact part was 3 to 8 times the whole measured field.", "The remaining notes are on the crystal's structure and ground state.", "r²SCAN puts europium's filled 4f states too high, which often closes a gap, and then makes its magnetic order unreliable. In that functional the crystal's electrons nearly fill whole bands, so the real one may well be a semiconductor."]}, "run_times": {"this_property": ["r²SCAN single point with electric field gradients, 2 runs (6 atoms, spin-polarised): 29 s (1,568 k-points) and 40 s (3,240 k-points) on 16 vCPUs (AMD EPYC)."]}}